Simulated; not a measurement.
{"material": "amorphous Ta₂O₅", "defect": "Na in place of Ta", "method": "These results are calculated by density functional theory, in the hybrid HSE06 unless a key names another functional. The film is modelled by 6 periodic cells, with no surface, which were chosen from 8 for a low energy and a wide gap. First the learned potential PET-MAD-S 1.6 quenched them from the melt at about 70 K/ps, with springs to keep hot anions from pairing. r²SCAN then aged each by keeping whichever of over 100 local disturbances lowered it, and r²SCAN+rVV10 relaxed it to zero stress. Plain r²SCAN then relaxed its atoms once more. Each site is a random Ta atom of a cell. The film only relaxes about the defect, and isn't melted or annealed with it, so an impurity that was there during growth may be bonded otherwise. Our plane-wave PAW DFT code relaxed each charge at fixed volume and spin, first in r²SCAN (500 eV) from distorted starts and from the neighbouring charges' structures, and then in HSE06 (450 eV) from the best of those, at Γ. Spin–orbit coupling and zero-point motion are left out. Charged cells have Kumagai and Oba's correction, and vertical levels that of Gake et al., both in our own code, with the film's dielectric constants from perturbation theory in r²SCAN, at Γ in one to three of its cells.", "known_error": "In our tests, mostly on vacancies, H and main-group guests in oxides and nitrides, a site's thermodynamic level in HSE06 moved by 0.05 eV in VASP at the same structures (root mean square), by 0.2 in a cell four times as large, and by 0.2 with 60% more starts, which moved a mean of six sites by 0.1. Most hardly moved, and a few by 1 eV or more. Those starts moved HSE06's vertical levels by 0.4 eV, and formation energies in both HSE06 and r²SCAN by 0.2, apart from two sites in Si₃N₄. Where we compared them, HSE06's gaps of such cells lay from about 1.5 eV under measured ones (SiO₂ and AlN) to about 1 over (Nb₂O₅), so whether a level near an edge is in a real film's gap isn't settled.", "check_against_measurements": "In HSE06, eleven vertical levels in amorphous oxides were 0.9 eV from measured absorption, photoemission and detrapping energies (root mean square), which misses our bar of 0.6, though an absorption also has the attraction that these leave out. The error in a change was 1.2 eV, against 2.1 for predicting none. HSE06's thermodynamic levels in two silicate glasses failed against redox potentials in melts: under 80% of pairs were in order, and changes were worse than predicting none. A melt compensates each charge and these cells don't, and the errors follow the defect's charge, by about 1 eV for each unit.", "definitions": "A level is the Fermi level at which two relaxed charges are equal in energy, whatever barrier lies between them. A vertical level keeps the atoms of its first charge, and has no attraction between electron and hole. Each method's edges are its own highest filled and lowest empty levels of the same cell with nothing added. They can be tail states, and they and the film's own traps can lie on the miscoordinated atoms that a fast quench leaves. U is the level at which a charge gains an electron less that at which it loses one. It is given only at sites where every carrier is on or beside the defect, and the spin on the Na changes in both steps with no bond between anions made or broken, so its mean needn't be the difference of the mean levels. A carrier counts as spread if under about half of it lies in a sphere of 15 atoms' volume. So small a cell can't hold a shallow, hydrogen-like state. A state with no unpaired electron is spin-restricted. Each method has its own state of each charge, which is the lowest that it found, except that one with a spread carrier has to be 0.7 eV lower to count, and one with a carrier trapped elsewhere 0.5 eV. Charges that weren't tried can be lower, as the film itself can trap further carriers. A bond is any contact within 0.45 Å of the covalent radii's sum that no third atom bridges at over 80°. Formation energies have the Fermi level at the method's own valence edge, and exchange atoms with bcc Na and bcc Ta. They leave out what the glass itself gained, where undoing the defect shows a gain. If the Na held all the change, its formal valence would be the charge plus 5. An atom's spin or share is that in its Voronoi cell.", "charges_tried": ["−2", "−3", "−4"], "site": "5 of 6", "place_angstrom": [10.18, 5.46, 3.55], "bonds_of_the_Ta_that_was_there_in_r2scan": "O at 1.92, O at 1.95, O at 1.96, O at 2.04, O at 2.05, O at 2.11, O at 2.27 Å", "the_host_cells_atoms_by_number_of_bonds_in_r2scan": {"O": {"2": 46, "3": 28, "4": 1}, "Ta": {"5": 4, "6": 22, "7": 4}}, "structure_before_relaxing_made_from_the_r2scan_host": {"lattice_angstrom": [[11.188, -0.169, 0.145], [-0.169, 11.082, -0.002], [0.145, -0.003, 11.201]], "positions_angstrom": {"O1": [6.1, 0.51, 3.44], "O2": [3.11, 2.19, 7.35], "O3": [4.38, 4.87, 0.02], "O4": [6.13, 5.09, 5.58], "O5": [0.82, 10.47, 2.0], "O6": [4.6, 9.61, 4.82], "O7": [9.09, 10.78, 1.97], "O8": [0.57, 0.98, 8.39], "O9": [0.73, 4.13, 7.54], "O10": [9.71, 7.68, 3.4], "O11": [3.5, 2.63, 1.59], "O12": [9.59, 8.35, 9.29], "O13": [4.01, 9.97, 1.25], "O14": [8.76, 10.92, 9.41], "O15": [4.6, 9.09, 10.07], "O16": [3.33, 5.51, 2.93], "O17": [3.1, 0.1, 9.02], "O18": [5.71, 1.5, 1.23], "O19": [4.59, 2.23, 10.13], "O20": [6.05, 4.83, 8.09], "O21": [6.39, 0.8, 9.21], "O22": [9.71, 0.14, 6.88], "O23": [9.81, 6.3, 5.38], "O24": [10.11, 3.0, 6.06], "O25": [3.86, 6.84, 5.2], "O26": [0.37, 4.98, 4.87], "O27": [10.15, 3.55, 3.37], "O28": [6.95, 10.17, 12.5], "O29": [2.79, 3.98, 9.33], "O30": [-0.03, 6.55, 7.56], "O31": [8.14, 2.35, 8.05], "O32": [9.14, 8.61, 0.85], "O33": [0.93, 9.66, 8.52], "O34": [7.57, 3.11, 5.21], "O35": [7.09, 9.66, 7.77], "O36": [0.01, 6.6, 10.35], "O37": [0.49, 1.55, 3.14], "O38": [0.89, 6.17, 2.88], "O39": [8.79, 1.08, 3.94], "O40": [1.52, 7.44, 5.15], "O41": [5.89, 5.18, 2.36], "O42": [2.36, 9.25, 3.44], "O43": [8.45, 7.59, 7.0], "O44": [1.82, 1.86, 10.88], "O45": [2.09, 7.64, 9.39], "O46": [1.74, 10.23, 5.74], "O47": [2.69, 7.3, 1.06], "O48": [7.92, 6.28, 9.79], "O49": [4.79, 10.83, 7.16], "O50": [7.19, 0.45, 6.14], "O51": [6.9, 3.79, 10.48], "O52": [0.43, 8.21, 1.3], "O53": [1.65, 4.66, 0.56], "O54": [2.71, 4.32, 5.5], "O55": [5.72, 6.98, 11.16], "O56": [10.16, 5.57, 1.59], "O57": [7.99, 1.14, 0.3], "O58": [3.09, 0.8, 3.71], "O59": [7.5, 2.82, 2.52], "O60": [0.53, 1.07, 5.44], "O61": [8.24, 5.35, 3.58], "O62": [7.25, 9.03, 10.39], "O63": [5.06, 3.07, 3.88], "O64": [3.33, 8.65, 7.23], "O65": [7.87, 9.23, 5.02], "O66": [10.68, -0.37, -0.19], "O67": [5.18, 7.85, 2.11], "O68": [5.91, 7.12, 8.54], "O69": [3.61, 5.64, 7.52], "O70": [5.64, 2.48, 7.24], "O71": [10.62, 9.77, 4.23], "O72": [2.04, 9.85, 10.88], "O73": [10.64, 8.9, 6.71], "O74": [8.71, 4.79, 7.34], "O75": [5.92, 7.94, 6.22], "Ta76": [8.67, 10.23, 11.2], "Ta77": [4.54, 1.67, 2.87], "Ta78": [6.48, 2.0, 10.72], "Ta79": [6.83, 4.14, 3.71], "Ta80": [2.9, 3.38, -0.1], "Ta81": [3.0, 8.69, 5.35], "Ta82": [2.57, 3.99, 7.44], "Ta83": [1.21, 0.3, 10.06], "Ta84": [7.77, 7.99, 8.67], "Ta85": [0.65, 6.26, 0.85], "Ta86": [8.11, 0.46, 7.83], "Ta87": [3.06, 9.19, 9.05], "Ta88": [5.53, 8.94, 0.55], "Ta89": [11.35, 10.69, 7.07], "Ta90": [5.21, 6.3, 6.72], "Ta91": [6.24, 5.57, 9.9], "Ta92": [4.51, 6.12, 1.58], "Ta93": [7.18, 3.6, 6.96], "Ta94": [10.26, 9.18, 2.29], "Ta95": [4.57, 1.22, 8.19], "Ta96": [10.3, 2.02, 4.45], "Ta97": [7.61, 0.88, 2.38], "Ta98": [10.47, 4.8, 6.7], "Ta99": [0.14, 7.77, 8.89], "Ta100": [9.44, 8.26, 5.37], "Ta101": [1.36, 0.01, 3.9], "Ta102": [2.2, 5.79, 4.43], "Ta103": [6.16, 9.85, 5.91], "Ta104": [2.3, 9.15, 1.49], "Na105": [10.18, 5.46, 3.55]}}, "gap_in_hse06_ev": 4.89, "gap_in_r2scan_ev": 3.77, "levels": [{"charges": "−2/−3", "above_valence_edge_in_hse06_ev": 2.31, "below_conduction_edge_in_hse06_ev": 2.58, "above_valence_edge_in_r2scan_ev": 1.26, "notes_on_hse06": ["Here the spin changes on the atoms beside the Na, and hardly on the Na itself."]}, {"charges": "−3/−4", "above_valence_edge_in_hse06_ev": 1.79, "below_conduction_edge_in_hse06_ev": 3.1, "above_valence_edge_in_r2scan_ev": 1.06, "notes_on_hse06": ["Here the spin changes on the atoms beside the Na, and hardly on the Na itself."]}, {"charges": "−2/−4", "above_valence_edge_in_hse06_ev": 2.05, "below_conduction_edge_in_hse06_ev": 2.84, "above_valence_edge_in_r2scan_ev": 1.16}], "vertical_levels": [{"from_charge": "−3", "to_charge": "−4", "above_valence_edge_in_hse06_ev": 3.59, "below_conduction_edge_in_hse06_ev": 1.3}], "states_in_hse06": [{"charge": "−2", "unpaired_electrons": 0, "carriers": "on or beside the defect", "lowest_of_the_charges_tried_at_fermi_levels": "below 2.05 eV", "formation_energy_in_r2scan_ev": 12.29, "correction_included_in_hse06_ev": 0.66, "bonds_of_the_added_Na": "O at 2.07, O at 2.19, O at 2.28, O at 2.41, O at 2.48, O at 2.69, O at 2.77 Å", "new_bonds_between_anions": ["O26–O38 at 1.45 Å"], "other_minima": [{"uncorrected_energy_over_this_in_hse06_ev": 0.24, "unpaired_electrons": 0, "carriers": "some trapped elsewhere in the film"}, {"uncorrected_energy_over_this_in_hse06_ev": 0.24, "unpaired_electrons": 0}], "unpaired_electrons_tried_in_either_method": [0, 2], "starts": {"HSE06": 3, "r²SCAN": 25}, "largest_force_ev_per_angstrom": 0.036, "relaxed_positions_of_atoms_that_moved_over_0.15_angstrom": {"O1": [6.18, 0.65, 3.4], "O2": [2.96, 2.03, 7.35], "O3": [4.23, 4.99, -0.07], "O6": [4.84, 9.35, 4.93], "O7": [9.08, 10.78, 2.13], "O9": [0.19, 3.67, 7.65], "O10": [9.47, 7.84, 3.48], "O11": [3.52, 2.88, 1.56], "O12": [9.9, 8.49, 9.29], "O14": [8.61, 11.03, 9.59], "O16": [3.46, 5.74, 3.09], "O17": [3.14, 0.3, 9.37], "O18": [5.27, 1.3, 0.94], "O19": [4.5, 2.49, 9.96], "O20": [6.22, 4.77, 8.03], "O21": [6.41, 0.97, 9.28], "O22": [9.69, -0.2, 7.04], "O23": [10.34, 6.32, 5.4], "O24": [10.31, 3.52, 5.24], "O25": [3.75, 6.77, 5.44], "O26": [1.07, 4.55, 3.3], "O27": [9.33, 2.54, 2.73], "O29": [2.41, 4.06, 9.26], "O30": [0.18, 6.36, 7.68], "O31": [8.24, 2.23, 7.74], "O32": [9.36, 8.73, 0.81], "O33": [1.14, 9.85, 8.5], "O34": [7.5, 3.02, 5.04], "O35": [7.2, 9.5, 7.95], "O36": [0.23, 6.93, 10.31], "O38": [0.84, 5.92, 2.89], "O39": [8.85, 0.76, 4.36], "O40": [1.55, 7.58, 4.78], "O41": [5.78, 5.13, 2.19], "O42": [2.54, 9.46, 3.41], "O43": [8.76, 7.57, 7.05], "O45": [2.32, 7.8, 9.16], "O46": [1.88, 10.35, 5.68], "O48": [7.59, 6.42, 9.45], "O49": [4.55, 10.64, 7.73], "O50": [6.95, 0.16, 6.35], "O51": [6.75, 3.85, 10.57], "O52": [0.47, 8.06, 1.66], "O54": [1.46, 4.81, 5.88], "O56": [10.09, 5.31, 1.2], "O57": [7.93, 1.24, 0.55], "O58": [3.18, 0.92, 3.56], "O59": [6.81, 2.8, 2.42], "O61": [7.87, 5.49, 3.76], "O62": [7.43, 8.94, 10.48], "O63": [4.77, 3.2, 4.0], "O64": [3.22, 8.71, 7.11], "O65": [7.93, 8.98, 5.15], "O66": [10.62, -0.14, -0.15], "O68": [4.68, 6.41, 8.74], "O69": [3.64, 4.68, 6.97], "O71": [10.8, 9.68, 4.38], "O73": [11.04, 8.73, 6.82], "O74": [8.75, 4.67, 7.13], "O75": [5.95, 7.66, 6.75], "Ta76": [8.65, 10.3, 11.37], "Ta77": [4.68, 1.84, 2.83], "Ta78": [6.49, 2.01, 10.88], "Ta79": [6.6, 4.3, 3.75], "Ta82": [2.13, 3.7, 7.52], "Ta84": [8.19, 8.05, 8.79], "Ta85": [0.45, 6.21, 0.81], "Ta87": [3.29, 9.49, 8.92], "Ta90": [4.99, 6.01, 6.86], "Ta91": [5.92, 5.51, 9.86], "Ta93": [7.16, 3.51, 6.79], "Ta94": [10.27, 9.14, 2.44], "Ta95": [4.55, 1.35, 8.31], "Ta96": [10.29, 1.97, 4.21], "Ta97": [7.88, 1.13, 2.7], "Ta99": [0.5, 7.85, 8.71], "Ta100": [9.74, 8.1, 5.44], "Ta101": [1.5, 0.06, 3.88], "Ta103": [6.4, 9.41, 6.04], "Na105": [9.87, 5.1, 3.37]}}, {"charge": "−3", "unpaired_electrons": 1, "carriers": "on or beside the defect", "formation_energy_in_r2scan_ev": 13.55, "correction_included_in_hse06_ev": 1.08, "bonds_of_the_added_Na": "O at 2.21, O at 2.29, O at 2.30, O at 2.33, O at 2.42, O at 2.50 Å", "atoms_with_most_spin": [{"atom": "O61", "spin": 0.86, "from_the_added_atom_angstrom": 2.3, "bonds": "Ta at 1.95, Na at 2.30 Å"}, {"atom": "O4", "spin": 0.12, "from_the_added_atom_angstrom": 4.1, "bonds": "Ta at 1.96, Ta at 2.07, Ta at 2.17 Å"}], "other_minima": [{"uncorrected_energy_over_this_in_hse06_ev": -0.25, "unpaired_electrons": 1, "carriers": "some trapped elsewhere in the film"}, {"uncorrected_energy_over_this_in_hse06_ev": 0.25, "unpaired_electrons": 1}], "unpaired_electrons_tried_in_either_method": [1], "starts": {"HSE06": 4, "r²SCAN": 19}, "largest_force_ev_per_angstrom": 0.017, "relaxed_positions_of_atoms_that_moved_over_0.15_angstrom": {"O1": [6.6, 1.18, 3.13], "O2": [2.89, 2.08, 7.29], "O5": [0.82, 10.45, 2.16], "O6": [4.83, 9.32, 4.96], "O7": [9.09, 10.88, 2.33], "O9": [0.09, 3.61, 7.45], "O10": [9.34, 7.94, 3.59], "O11": [3.5, 2.66, 1.42], "O12": [9.86, 8.57, 9.43], "O13": [3.93, 9.89, 1.11], "O14": [8.18, 11.45, 9.93], "O15": [4.72, 9.11, 9.96], "O16": [3.47, 5.55, 3.05], "O17": [3.14, 0.2, 9.32], "O18": [5.58, 1.54, 0.77], "O19": [4.22, 2.58, 9.72], "O21": [6.22, 1.02, 9.19], "O22": [9.7, -0.1, 7.22], "O23": [10.22, 6.52, 5.54], "O24": [10.32, 3.97, 5.16], "O25": [3.86, 6.71, 5.33], "O26": [1.67, 3.65, 4.68], "O27": [10.17, 2.71, 2.7], "O28": [6.81, 10.25, 12.43], "O29": [2.25, 4.12, 9.16], "O30": [-0.24, 6.41, 8.13], "O31": [8.17, 2.28, 7.89], "O32": [9.36, 8.87, 0.97], "O33": [1.13, 9.8, 8.52], "O34": [7.49, 3.1, 5.06], "O35": [7.19, 9.58, 8.12], "O36": [0.34, 7.07, 10.72], "O37": [1.17, 1.63, 3.09], "O38": [0.84, 5.61, 3.08], "O39": [9.44, 1.32, 4.54], "O40": [1.62, 7.42, 4.71], "O41": [5.96, 5.27, 2.16], "O42": [2.59, 9.4, 3.41], "O43": [8.65, 7.65, 7.17], "O45": [2.33, 7.77, 9.21], "O46": [1.92, 10.25, 5.71], "O48": [7.51, 6.4, 9.51], "O49": [4.53, 10.57, 7.58], "O50": [6.97, 0.24, 6.43], "O52": [0.46, 8.04, 1.93], "O54": [1.34, 5.44, 6.34], "O56": [10.04, 5.39, 1.39], "O57": [8.24, 1.45, 0.84], "O58": [3.53, 0.73, 3.57], "O59": [7.78, 3.48, 2.63], "O61": [7.5, 6.04, 4.18], "O62": [7.46, 8.95, 10.6], "O63": [4.98, 3.24, 3.67], "O64": [3.2, 8.52, 7.08], "O65": [7.77, 9.1, 5.34], "O66": [10.52, -0.07, -0.22], "O68": [4.57, 6.27, 8.77], "O69": [3.63, 4.63, 6.75], "O70": [5.56, 2.41, 7.08], "O71": [10.77, 9.77, 4.48], "O72": [1.73, 9.77, 10.98], "O73": [10.92, 8.83, 6.85], "O74": [8.66, 4.7, 7.18], "O75": [5.87, 7.7, 6.92], "Ta76": [8.6, 10.44, 11.61], "Ta77": [4.77, 1.75, 2.62], "Ta78": [6.98, 1.89, 10.74], "Ta79": [6.6, 4.37, 3.74], "Ta81": [3.02, 8.55, 5.23], "Ta82": [2.02, 3.78, 7.39], "Ta84": [8.15, 8.06, 8.92], "Ta85": [0.5, 6.09, 1.2], "Ta87": [3.29, 9.42, 8.8], "Ta90": [4.93, 6.0, 6.87], "Ta91": [5.87, 5.45, 9.87], "Ta93": [7.14, 3.52, 6.83], "Ta94": [10.29, 9.18, 2.61], "Ta95": [4.45, 1.38, 8.22], "Ta96": [11.07, 2.44, 4.32], "Ta97": [8.49, 1.64, 2.94], "Ta98": [10.47, 5.0, 6.81], "Ta99": [0.45, 7.83, 9.08], "Ta100": [9.58, 8.26, 5.55], "Ta101": [1.69, 0.05, 3.91], "Ta102": [2.11, 5.51, 4.46], "Ta103": [6.19, 9.48, 6.23], "Na105": [9.63, 5.46, 3.56]}}, {"charge": "−4", "unpaired_electrons": 0, "lowest_of_the_charges_tried_at_fermi_levels": "above 2.05 eV", "formation_energy_in_r2scan_ev": 14.61, "correction_included_in_hse06_ev": 1.72, "bonds_of_the_added_Na": "O at 2.13, O at 2.21, O at 2.31, O at 2.31, O at 2.37, O at 2.53 Å", "other_minima": [{"uncorrected_energy_over_this_in_hse06_ev": 0.16, "unpaired_electrons": 0}], "unpaired_electrons_tried_in_either_method": [0], "starts": {"HSE06": 3, "r²SCAN": 11}, "largest_force_ev_per_angstrom": 0.035, "relaxed_positions_of_atoms_that_moved_over_0.15_angstrom": {"O1": [6.64, 1.14, 3.15], "O2": [2.88, 2.08, 7.33], "O4": [6.0, 4.93, 5.68], "O5": [0.86, 10.46, 2.18], "O6": [4.86, 9.31, 4.96], "O7": [9.13, 10.88, 2.32], "O9": [0.07, 3.61, 7.48], "O10": [9.39, 7.96, 3.58], "O11": [3.5, 2.63, 1.44], "O12": [9.87, 8.59, 9.43], "O13": [3.95, 9.92, 1.1], "O14": [8.21, 11.44, 9.92], "O15": [4.73, 9.11, 9.96], "O16": [3.46, 5.58, 3.04], "O17": [3.16, 0.2, 9.34], "O18": [5.63, 1.62, 0.8], "O19": [4.23, 2.6, 9.73], "O21": [6.22, 1.02, 9.21], "O22": [9.71, -0.1, 7.2], "O23": [10.27, 6.52, 5.54], "O24": [10.36, 3.96, 5.15], "O25": [3.86, 6.69, 5.34], "O26": [1.69, 3.67, 4.58], "O27": [10.25, 2.72, 2.66], "O28": [6.83, 10.27, 12.42], "O29": [2.21, 4.13, 9.21], "O30": [-0.22, 6.41, 8.11], "O31": [8.16, 2.27, 7.9], "O32": [9.39, 8.86, 0.97], "O33": [1.16, 9.81, 8.51], "O35": [7.2, 9.58, 8.12], "O36": [0.37, 7.1, 10.68], "O37": [1.21, 1.62, 3.08], "O38": [0.84, 5.67, 3.06], "O39": [9.47, 1.34, 4.5], "O40": [1.62, 7.44, 4.74], "O41": [5.93, 5.26, 2.19], "O42": [2.63, 9.4, 3.41], "O43": [8.68, 7.66, 7.17], "O45": [2.34, 7.77, 9.19], "O46": [1.95, 10.24, 5.72], "O48": [7.55, 6.41, 9.51], "O49": [4.53, 10.58, 7.59], "O50": [6.98, 0.23, 6.42], "O52": [0.48, 8.07, 1.9], "O54": [1.35, 5.4, 6.32], "O56": [10.09, 5.39, 1.32], "O57": [8.29, 1.44, 0.83], "O58": [3.57, 0.75, 3.65], "O59": [7.84, 3.46, 2.6], "O60": [0.7, 1.1, 5.43], "O61": [7.74, 5.94, 4.09], "O62": [7.49, 8.95, 10.6], "O63": [5.03, 3.24, 3.66], "O64": [3.25, 8.52, 7.09], "O65": [7.8, 9.09, 5.32], "O66": [10.54, -0.08, -0.23], "O68": [4.61, 6.31, 8.79], "O69": [3.6, 4.65, 6.88], "O70": [5.56, 2.39, 7.08], "O71": [10.78, 9.76, 4.51], "O72": [1.75, 9.78, 10.98], "O73": [10.95, 8.81, 6.86], "O74": [8.66, 4.7, 7.18], "O75": [5.9, 7.68, 6.91], "Ta76": [8.63, 10.43, 11.61], "Ta77": [4.83, 1.78, 2.67], "Ta78": [7.02, 1.91, 10.74], "Ta79": [6.77, 4.51, 3.79], "Ta81": [3.04, 8.54, 5.23], "Ta82": [2.0, 3.78, 7.46], "Ta84": [8.17, 8.06, 8.92], "Ta85": [0.53, 6.12, 1.16], "Ta87": [3.31, 9.43, 8.8], "Ta90": [4.93, 5.99, 6.88], "Ta91": [5.89, 5.46, 9.88], "Ta93": [7.13, 3.53, 6.83], "Ta94": [10.32, 9.22, 2.61], "Ta95": [4.46, 1.39, 8.23], "Ta96": [11.1, 2.44, 4.27], "Ta97": [8.49, 1.68, 2.91], "Ta98": [10.47, 4.99, 6.79], "Ta99": [0.46, 7.84, 9.04], "Ta100": [9.61, 8.25, 5.53], "Ta101": [1.77, 0.07, 3.92], "Ta102": [2.1, 5.52, 4.44], "Ta103": [6.23, 9.45, 6.22], "Na105": [9.73, 5.45, 3.5]}}]}